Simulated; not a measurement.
{"formula": "Sc4HfZr", "space_group": "C2/c", "property": "plasma frequency and Fermi velocity", "method": {"name": "r²SCAN", "program": "The DFT code and BoltzTraP2 26.3.1", "known_error": "In our tests on 28 metals, its plasma frequencies missed the measured ones by 13% in the median and were mostly too high, most of all in the magnets Fe and FeSn, at 1.7 and 2.6 times the measured."}, "notes": ["BoltzTraP2 interpolated the bands from 4423 irreducible k-points. The sums over the Fermi surface are at 300 K, without spin–orbit coupling. The plasma frequency is Drude's, unscreened. All electrons are taken to have one mean free path λ, which isn't calculated. Correlations that make electrons heavier are left out.", "These are the figures of the magnetic order that is given, and can change much with that order.", "The remaining notes are on the crystal's structure and ground state.", "r²SCAN can give a metal moments that are too large, or that the real one lacks, and can choose the wrong order."], "values": {"plasma_frequency_eV": 2.37, "rms_fermi_velocity_1e5_m_per_s": 2.31, "resistivity_times_mean_free_path_1e-16_ohm_m2": 21.6, "lowest_plasma_frequency_eV": 1.77, "highest_plasma_frequency_eV": 2.72, "resistivity_times_mean_free_path_along_best_axis_1e-16_ohm_m2": 17.2, "resistivity_times_mean_free_path_along_worst_axis_1e-16_ohm_m2": 34.6, "spin_polarisation_of_current_percent": -3}, "structure": {"cell": {"a": 6.443, "b": 17.833, "c": 5.993, "beta": 122.55}, "sites": [["Sc", "8f", 0.2503, 0.0524, 0.2499], ["Sc", "8f", 0.2495, 0.3741, 0.2477], ["Hf", "4e", 0, 0.7214, 0.25], ["Zr", "4e", 0, 0.2204, 0.25]], "relaxed_in": "r²SCAN", "starting_structure": "a calculated one from the Alexandria database"}, "ground_state": {"method": "r²SCAN", "program": "dft", "energy_above_hull_meV_per_atom": 32, "magnetic_order": "ferromagnetic"}, "notes_on_the_results": {"notes": ["The plasma frequency is 2.72 eV at 3° from the normal to the ab plane, 2.53 at 3° from a and 1.77 along b, with a root mean square of 2.37.", "The resistivity times λ is 17.2 × 10⁻¹⁶ Ω m² at 2° from the normal to the ab plane, 19.2 at 2° from a and 34.6 along b, with a harmonic mean of 21.6.", "The mean plasma frequency is 1.65 eV for the majority spin and 1.70 eV for the minority spin, which add in squares. In these sums the two spins have 0.48 and 0.50 states per eV and atom, with root-mean-square velocities of 2.29 and 2.33 × 10⁵ m/s. With one relaxation time, the current's spin polarisation is 3%, in favour of the minority spin."]}, "run_times": {"this_property": ["r²SCAN single point with band energies, 17 runs (12 atoms, 360 k-points, spin-polarised): from 69 s (bands at 86 k-points) to 2.7 min (bands at 320 k-points) on 16 vCPUs (AMD EPYC), summing to 30 min.", "BoltzTraP2, band interpolation and Boltzmann transport, 4 runs (12 atoms, 24 bands): from 6 s (86 irreducible k-points) to 20 s (1,568 irreducible k-points) on 4 vCPUs (AMD EPYC), summing to 42 s.", "BoltzTraP2, band interpolation and Boltzmann transport (12 atoms, 24 bands, 4,423 irreducible k-points): 96 s on 32 vCPUs (AMD EPYC).", "Together these used 8.8 vCPU-hours."]}}